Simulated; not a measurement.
{"material": "amorphous Si₇₀B₁₅La₁₅ oxide", "family": "silicate glasses and oxynitrides", "design": {"base": "Si", "second": "B", "second_percent": 15, "third": "La", "third_percent": 15, "fourth": null, "fourth_percent": 0, "nitrogen": 0}, "nominal_atomic_percent": {"B": 5.26, "La": 5.26, "O": 64.91, "Si": 24.56}, "method": "One cell of this glass, which learned potentials quenched from the melt and DFT then relaxed. One cell's values scatter about the glass's. Springs kept the hot anions from pairing. So fast a quench leaves more disorder than a real glass has, and the composition may really crystallise or unmix. VASP then calculated the cells in r²SCAN+rVV10 at one k-point, without spin. A cell counts as relaxed if no force is over 0.15 eV/Å. A learned potential proposes how the ions follow a strain or a field, and directions in which it slides are pinned. That can leave one cell's modulus a fifth too high. The moduli are Voigt's averages, an upper bound. Neighbours are counted within 1.32 times the cation's usual distance to its three nearest anions, and their means are over the cations. The mean bond length averages each kind of bond's median. The formation energy is from the elements' crystals and molecules, whose runs had their own cutoff and k-meshes, with no correction. The electrons' responses are plain r²SCAN's. The spectrum is of independent electrons on a finer mesh, with the empty bands raised by HSE06's shift. Tauc's line is fitted where α is 30,000 to 200,000 per cm, and no gap is given where it ends well below the cells' lowest transitions. The index is at 633 nm, from ε∞ in a finite field, with that spectrum's dispersion.", "check_against_measurements": {"summary": "Against measurements on dense films and bulk glasses of oxides and oxynitrides, this method's mean error, and its root-mean-square error in a change, were: density 1% low and 5% (45 cases); Young's modulus 18% low and 21% (29 cases); index 1% high and 3% (34 cases); dielectric constant κ 3% low and 37% (76 cases); Tauc gap 13% low and 23% (31 cases, and 1 with no value). Over amorphous materials of all sorts, they were 1% high and 2% for 50 bond lengths, and 1% high and 13% for 53 coordination numbers. No formation energy or thermal conductivity was compared.", "properties": {"density": {"bar": "met", "least_change_taken_as_resolved": "12%"}, "Young's modulus": {"bar": "missed, with an error in a change of 21% (23% among films), against a bar of 11% and 64% for predicting no change", "least_change_taken_as_resolved": "26%"}, "refractive index": {"bar": "missed, with an error in a change of 4.1% among films, against a bar of 3.5% and 19% for predicting no change", "least_change_taken_as_resolved": "7%"}, "dielectric constant κ": {"bar": "missed, with an error in a change of 37% (45% among films), against a bar of 15% and 90% for predicting no change", "least_change_taken_as_resolved": "57%"}, "Tauc gap": {"bar": "missed, with an error in a change of 23%, against a bar of 9% and 39% for predicting no change", "least_change_taken_as_resolved": "26%"}, "mean bond length": {"bar": "missed, with an error in a change of 2.7% among films, against a bar of 2% and 22% for predicting no change", "least_change_taken_as_resolved": "4%"}, "mean coordination number": {"bar": "missed, with an error in a change of 13% (15% among films), against a bar of 10% and 69% for predicting no change", "least_change_taken_as_resolved": "17%"}}}, "caution": "Some of these results are doubtful; see the notes after them.", "atoms_in_the_cell": {"B": 5, "La": 5, "O": 63, "Si": 24}, "density_g_per_cm3": 2.97, "youngs_modulus_gpa": 72.853, "mean_coordination": 4.353, "mean_bond_length_angstrom": 1.803, "formation_energy_ev_per_atom": -3.034, "static_dielectric_constant": 5.928, "refractive_index": 1.575, "tauc_gap_ev": 6.441, "bulk_modulus_gpa": 48.317, "shear_modulus_gpa": 29.172, "electronic_dielectric_constant": 2.454, "hse06_gap_between_levels_at_gamma_ev": 6.034, "failures": [], "structure_from_the_learned_potential": {"cubic_cell_side_angstrom": 11.065, "positions_angstrom": {"B": [[6.041, 9.857, 0.874], [10.193, 2.982, 7.662], [9.882, 0.515, 8.743], [3.781, 10.871, 6.637], [9.691, 8.327, 4.887]], "La": [[9.891, 0.708, 5.904], [7.985, 3.798, 5.013], [7.199, 7.351, 6.53], [8.212, 7.87, 10.417], [10.574, 6.052, 3.268]], "O": [[0.623, 0.056, 1.293], [10.201, 0.252, 10.1], [0.314, 8.014, 7.097], [2.854, 1.418, 3.558], [3.48, 6.061, 4.173], [3.553, 7.966, 8.291], [10.403, 10.368, 7.927], [1.912, 6.069, 7.868], [4.043, 5.683, 9.42], [0.763, 5.783, 5.568], [0.696, 0.497, 4.788], [6.98, 6.136, 1.019], [4.182, 3.123, 8.812], [1.037, 8.357, 1.419], [8.966, 8.048, 8.191], [7.736, 5.133, 7.114], [2.01, 7.192, 10.265], [5.648, 8.888, 1.816], [6.811, 7.819, 3.81], [7.372, 1.48, 10.671], [2.786, 3.971, 10.909], [7.819, 3.612, 0.993], [8.4, 10.387, 3.217], [6.259, 8.215, 8.454], [4.673, 9.914, 7.076], [10.388, 7.136, 10.891], [2.459, 7.739, 5.773], [2.795, 10.001, 0.542], [4.216, 3.638, 3.622], [9.414, 1.418, 1.262], [8.466, 7.737, 2.041], [10.551, 1.624, 8.115], [8.398, 5.5, 3.26], [3.751, 5.431, 1.718], [7.763, 1.378, 4.732], [7.11, 9.661, 0.131], [9.438, 9.269, 5.88], [2.111, 10.023, 3.145], [1.135, 5.756, 1.166], [9.157, 2.823, 6.574], [9.658, 3.882, 8.667], [5.774, 0.937, 8.673], [6.007, 10.506, 3.902], [0.324, 3.518, 7.02], [10.212, 8.713, 3.635], [5.217, 10.973, 0.795], [3.55, 0.957, 7.365], [3.138, 10.693, 5.465], [4.31, 8.532, 4.111], [7.172, 3.008, 8.549], [7.683, 5.223, 9.826], [1.906, 3.644, 2.37], [9.631, 9.756, 1.053], [4.563, 9.699, 9.767], [1.91, 3.48, 4.964], [7.02, 1.426, 2.266], [10.394, 4.049, 4.491], [8.419, 0.568, 8.436], [3.52, 0.999, 10.072], [9.425, 7.056, 5.128], [5.97, 5.545, 3.241], [5.06, 6.926, 6.092], [5.499, 4.122, 10.918]], "Si": [[10.235, 0.17, 0.604], [6.965, 4.732, 0.17], [1.631, 9.878, 1.622], [10.073, 8.884, 7.433], [4.835, 8.943, 8.387], [7.246, 0.441, 3.541], [0.828, 7.173, 0.288], [7.904, 1.977, 1.018], [9.12, 9.166, 2.46], [1.367, 6.904, 6.601], [2.709, 3.0, 3.657], [4.14, 4.194, 10.016], [3.879, 7.331, 5.115], [0.558, 4.122, 5.581], [4.257, 1.509, 8.711], [2.392, 4.692, 1.231], [2.883, 6.716, 8.994], [2.155, 0.126, 4.283], [7.27, 6.545, 2.676], [3.992, 10.725, 10.844], [5.672, 8.976, 3.421], [7.242, 1.47, 9.066], [8.126, 4.315, 8.472], [4.413, 5.202, 3.187]]}}, "structure_relaxed_by_dft": {"cubic_cell_side_angstrom": 11.077, "positions_angstrom": {"B": [[6.031, 9.838, 0.897], [10.214, 3.012, 7.672], [9.906, 0.523, 8.755], [3.775, 10.875, 6.649], [9.7, 8.345, 4.882]], "La": [[9.919, 0.734, 5.914], [8.0, 3.799, 5.024], [7.199, 7.366, 6.558], [8.22, 7.864, 10.435], [10.569, 6.07, 3.247]], "O": [[0.614, 0.04, 1.313], [10.224, 0.258, 10.113], [0.311, 8.022, 7.105], [2.859, 1.406, 3.563], [3.478, 6.062, 4.189], [3.537, 8.008, 8.331], [10.435, 10.395, 7.926], [1.922, 6.08, 7.862], [4.059, 5.706, 9.406], [0.766, 5.799, 5.558], [0.684, 0.46, 4.761], [6.98, 6.132, 1.033], [4.193, 3.14, 8.799], [1.052, 8.358, 1.414], [8.976, 8.088, 8.199], [7.736, 5.145, 7.131], [1.991, 7.172, 10.27], [5.634, 8.866, 1.839], [6.827, 7.829, 3.837], [7.355, 1.427, 10.689], [2.791, 4.005, 10.9], [7.818, 3.595, 0.966], [8.416, 10.392, 3.218], [6.26, 8.233, 8.475], [4.677, 9.915, 7.072], [10.389, 7.119, 10.947], [2.461, 7.758, 5.786], [2.779, 10.025, 0.511], [4.222, 3.64, 3.611], [9.416, 1.411, 1.262], [8.462, 7.741, 2.051], [10.555, 1.649, 8.133], [8.396, 5.496, 3.265], [3.752, 5.447, 1.723], [7.79, 1.374, 4.734], [7.106, 9.641, 0.159], [9.462, 9.295, 5.876], [2.138, 10.017, 3.136], [1.142, 5.759, 1.193], [9.164, 2.844, 6.59], [9.691, 3.932, 8.669], [5.787, 0.96, 8.639], [6.023, 10.511, 3.908], [0.328, 3.531, 7.005], [10.231, 8.712, 3.623], [5.207, 10.958, 0.834], [3.529, 0.933, 7.401], [3.134, 10.704, 5.474], [4.319, 8.536, 4.139], [7.219, 3.015, 8.611], [7.7, 5.244, 9.846], [1.924, 3.62, 2.347], [9.633, 9.757, 1.041], [4.582, 9.76, 9.762], [1.917, 3.484, 4.952], [7.022, 1.415, 2.268], [10.415, 4.059, 4.476], [8.434, 0.558, 8.447], [3.566, 1.038, 10.112], [9.424, 7.075, 5.129], [5.966, 5.573, 3.255], [5.057, 6.926, 6.12], [5.501, 4.137, 10.912]], "Si": [[10.244, 0.162, 0.606], [6.967, 4.737, 0.169], [1.639, 9.881, 1.617], [10.091, 8.911, 7.43], [4.836, 8.966, 8.399], [7.263, 0.433, 3.545], [0.829, 7.162, 0.301], [7.897, 1.958, 1.01], [9.132, 9.171, 2.453], [1.364, 6.916, 6.6], [2.718, 2.99, 3.647], [4.147, 4.214, 10.004], [3.88, 7.332, 5.134], [0.569, 4.136, 5.566], [4.264, 1.522, 8.72], [2.399, 4.693, 1.228], [2.881, 6.729, 8.998], [2.159, 0.108, 4.276], [7.27, 6.552, 2.689], [3.999, 10.752, 10.864], [5.678, 8.976, 3.443], [7.254, 1.462, 9.079], [8.145, 4.338, 8.494], [4.413, 5.21, 3.194]]}}, "notes_on_the_results": {"known_limit": "Over the 6 cells of amorphous Si₇₀B₁₅La₁₅ oxide, 2 of the 31 B atoms have only two neighbours. The learned potential's fast quench often leaves such atoms, so boron's coordination here, and the properties that depend on it, needn't be a real glass's."}, "run_times": ["melt and quench on the learned potential PET-MAD-S 1.6 (with VASP's single points, to correct its pressure), 6 runs (97 to 102 atoms): 3,714 to 5,139 s each on 4 vCPUs (AMD EPYC, Intel Xeon).", "r²SCAN+rVV10 relaxation in VASP, 6 runs (97 to 102 atoms): 290 to 1,336 s each on 16 vCPUs (AMD EPYC, Intel Xeon).", "r²SCAN response to a field in VASP, 4 runs (97 atoms): 1,039 to 1,131 s each on 16 vCPUs (Intel Xeon).", "r²SCAN response to a field in VASP (again, by damped steps, as the Born charges had missed their sum rule), 2 runs (97 atoms): 2,833 to 3,652 s each on 16 vCPUs (AMD EPYC).", "r²SCAN+rVV10 force constants in VASP, 4 runs (97 atoms): 904 to 1,131 s each on 16 vCPUs (AMD EPYC, Intel Xeon).", "r²SCAN+rVV10 elastic constants in VASP, 6 runs (97 to 102 atoms): 702 to 2,259 s each on 16 vCPUs (AMD EPYC, Intel Xeon).", "HSE06 levels in VASP, 4 runs (97 atoms): 181 to 256 s each on 16 vCPUs (AMD EPYC, Intel Xeon).", "r²SCAN optical spectrum in VASP, 4 runs (97 atoms): 443 to 765 s each on 16 vCPUs (AMD EPYC, Intel Xeon)."]}